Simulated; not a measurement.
{"formula": "Zn2VO(PO4)2", "space_group": "I4cm", "property": "band gap and magnetic moments under pressure", "method": {"name": "r²SCAN+U (U = 1 eV on V), from cells of slightly less and more volume with the shape and atoms relaxed, at 0 K", "program": "dft", "known_error": "In our tests of r²SCAN on nine mostly stiff crystals without moments, the gap's dE/d ln V was on average 1.0 eV from the measured one and its dE/dP 7 meV per GPa, though a soft crystal's error per GPa can be many times that, and those tests say nothing of a magnet's slopes."}, "notes": ["The remaining notes are on the crystal's structure and ground state.", "r²SCAN+U can choose the wrong magnetic order, or give one to a crystal that really has none.", "A U can give moments to a compound with one d electron that really has none, as it does the metal SrVO₃, and VO₂, whose ions really pair."], "caution": "Some of these results are doubtful; see the notes after them.", "values": {"gap_slope_with_pressure_meV_per_GPa": 4.0, "gap_slope_with_log_volume_eV": -0.31, "least_direct_gap_slope_with_log_volume_eV": -0.44, "log_moment_slope_with_log_volume": 0.21, "hydrostatic_bulk_modulus_GPa": 77.6}, "structure": {"cell": {"a": 8.91, "c": 9.07}, "sites": [["Zn", "8c", 0.1182, 0.6182, 0], ["V", "4a", 0, 0, 0.164], ["P", "8c", 0.1937, 0.6937, 0.6448], ["O", "4a", 0, 0, 0.3382], ["O", "8c", 0.105, 0.605, 0.5275], ["O", "8c", 0.1493, 0.6493, 0.797], ["O", "16d", 0.1354, 0.173, 0.6121]], "relaxed_in": "r²SCAN+U (U = 1 eV on V)", "starting_structure": "a measured one from the Crystallography Open Database"}, "ground_state": {"method": "r²SCAN+U", "program": "dft", "energy_above_hull_meV_per_atom": 5, "band_gap_eV": 3.05, "magnetic_order": "antiferromagnetic"}, "notes_on_the_results": {"notes": ["With 2% less and more volume (steps of 0.02 in ln V), and the shape and atoms relaxed, in the same magnetic order, the pressure changes by +1.55 and −1.55 GPa, which is a bulk modulus of 77.6 GPa. Each 1% of volume changes a by 0.26% and c by 0.48%.", "The r²SCAN+U gap changes by +6 meV when squeezed and by −6 meV when stretched, so dE/d ln V is −0.31 eV and dE/dP is 4.0 meV per GPa.", "The least direct gap changes by +9 meV when squeezed and by −9 meV when stretched, so its dE/d ln V is −0.44 eV and its dE/dP is 5.7 meV per GPa.", "The integral of the spin density's size, which is 0.10 μB per atom, changes by −0.43% when squeezed and by +0.43% when stretched, so d ln m/d ln V is 0.21.", "A slope of under 1 eV in the volume is within the method's error, so even its sign is unsure."]}, "run_times": {"this_property": ["r²SCAN+U relaxation in a fixed cell, 5 runs (28 atoms, 5×5×5 k-mesh, spin-polarised): from 47 s (2 steps) to 84 s (5 steps) on 16 vCPUs (AMD EPYC), summing to 5.2 min.", "r²SCAN+U single point with band energies, 3 runs (28 atoms, 5×5×5 k-mesh, bands at 16 k-points, spin-polarised): 30 to 33 s each on 16 vCPUs (AMD EPYC), summing to 95 s.", "Together these used 1.8 vCPU-hours."]}}